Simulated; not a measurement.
{"formula": "Ge7Si9", "space_group": "P1", "property": "orbital make-up of the electronic states", "method": {"name": "r²SCAN, with Löwdin's projections of the states", "program": "our DFT code", "known_error": "In our tests on 61 crystals, our DFT code and VASP agreed within 0.05 eV on a centre and 1 point on a share nine times in ten, but another choice of orbitals often changes a share by 10 to 60% of itself, and typically moves a centre by 0.1 eV, or by 0.3 for an early metal's d and 0.7 for a metal's p."}, "notes": ["Our DFT code projects the states on free atoms' orbitals, made orthogonal by Löwdin's method, and our own script averages over energy, so counts and shares are approximate.", "A shell's centre is the mean energy of the middle 80% of its filled states, over all its element's atoms, and its marks are the means around their 10% and 90% points. Its count includes its share of the bonds, so a formally empty shell has one too.", "Energies are from the valence-band top, and states are counted down to −17 eV. A shell may have gaps between its marks, so its centre is a mean and needn't be a level. Weight in a distant band can pull a mark far out, and the centre too.", "The shares of the highest filled and the lowest empty state are means over any states that are degenerate with them. Those within 0.3 eV can differ, since a flatter band nearby can outweigh that state.", "The rest of the states lies in shells that aren't named, such as most elements' outer s, or in no orbital, as between the atoms."], "values": {"filled_shells": {"Ge 4s": {"electrons_per_atom": 1.3, "centre_eV": -9.33, "lower_mark_eV": -11.9, "upper_mark_eV": -5.1}, "Ge 4p": {"electrons_per_atom": 2.8, "centre_eV": -3.66, "lower_mark_eV": -8.9, "upper_mark_eV": -1.3}, "Si 3p": {"electrons_per_atom": 2.7, "centre_eV": -3.86, "lower_mark_eV": -8.9, "upper_mark_eV": -1.5}}, "shares_within_0.3_eV_of_the_valence_band_top_percent": {"Ge 4p": 50, "Si 3p": 47, "the rest": 3}, "shares_within_0.3_eV_of_the_conduction_band_bottom_percent": {"Si 3p": 36, "Ge 4p": 22, "Ge 4s": 16, "the rest": 25}, "shares_of_the_highest_filled_state_percent": {"Ge 4p": 53, "Si 3p": 43, "the rest": 3}, "shares_of_the_lowest_empty_state_percent": {"Si 3p": 44, "Ge 4s": 17, "Ge 4p": 17, "the rest": 22}}, "structure": {"cell": {"a": 7.827, "b": 7.83, "c": 11.069, "alpha": 89.99, "beta": 89.99, "gamma": 90}, "sites": [["Ge", "1a", 0, 0, 0], ["Ge", "1a", 0.0001, 0.004, 0.4937], ["Ge", "1a", 0.0028, 0.5059, 0.4951], ["Ge", "1a", 0.2485, 1, 0.6246], ["Ge", "1a", 0.2507, 0.2586, 0.7467], ["Ge", "1a", 0.4951, 0.2587, 0.3729], ["Ge", "1a", 0.4982, 0.7546, 0.8748], ["Ge", "1a", 0.4992, 0.0001, 0.4965], ["Ge", "1a", 0.502, 0.2548, 0.8774], ["Ge", "1a", 0.7468, 0.5058, 0.6237], ["Ge", "1a", 0.7507, 0.0039, 0.6263], ["Ge", "1a", 0.7504, 0.5097, 0.1217], ["Ge", "1a", 0.7522, 0.2531, 0.2472], ["Ge", "1a", 0.9972, 0.2586, 0.8746], ["Si", "1a", 0.0008, 0.751, 0.8724], ["Si", "1a", 0.0026, 0.5092, 0.9985], ["Si", "1a", 0.0035, 0.2551, 0.3702], ["Si", "1a", 0.2469, 0.2556, 0.2448], ["Si", "1a", 0.247, 0.751, 0.7492], ["Si", "1a", 0.2487, 0.5059, 0.1231], ["Si", "1a", 0.2503, 0.754, 0.2471], ["Si", "1a", 0.2521, 0.5096, 0.622], ["Si", "1a", 0.2521, 0.0039, 0.1254], ["Si", "1a", 0.4966, 0.5058, 0.0009], ["Si", "1a", 0.4966, 0.5096, 0.4977], ["Si", "1a", 0.499, 0.0035, 0.0024], ["Si", "1a", 0.499, 0.7513, 0.3705], ["Si", "1a", 0.7468, 0.0003, 0.1243], ["Si", "1a", 0.7486, 0.2559, 0.7493], ["Si", "1a", 0.7486, 0.7565, 0.2494], ["Si", "1a", 0.7522, 0.7536, 0.7515], ["Si", "1a", 0.9999, 0.7548, 0.3681]], "relaxed_in": "r²SCAN", "starting_structure": "a calculated one from the Open Quantum Materials Database"}, "ground_state": {"method": "r²SCAN", "program": "our DFT code", "energy_above_hull_meV_per_atom": 9, "magnetic_order": "none"}, "notes_on_the_results": {"notes": ["The remaining notes are on the crystal's structure and ground state.", "At its size, the gap in r²SCAN is typically 20 to 40% too narrow, by our tests, and can be under half the real one."]}, "run_times": {"this_property": ["Our DFT code, r²SCAN single point with density of states (32 atoms, 48 k-points, 245-point k-mesh for the density of states): 3.9 min on 16 vCPUs (AMD EPYC)."]}}